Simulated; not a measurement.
{"formula": "V2MoSe6", "space_group": "C2/m", "property": "magnetocrystalline anisotropy and orbital moments", "method": {"name": "r²SCAN with spin–orbit coupling, in the projected form, by second variation, summed by tetrahedra", "program": "dft", "known_error": "On 20 ferromagnetic metals in our tests, given their measured structures and orders, it had the measured easy direction for 16 and the anisotropy constant within a factor of two for 10, but another order can reverse its sign. r²SCAN has no unique form for spins that can tilt. On 60 random magnets with small cells, in the DFT code but with smearing, older PAW data and coarser k-meshes, the spin–orbit part in its multicollinear form, which we trust less, differed from the projected form's by a median of 21%, and had the other sign for 6. In the projected form, second variation came within 10% of self-consistent runs for 56 of the 58 of those that had both."}, "notes": ["The anisotropy is for 0 K, and includes the dipolar energy. We haven't tested the orbital moments against measurements.", "An element's sites are numbered as they come in the structure.", "The remaining notes are on the crystal's structure and ground state.", "r²SCAN+rVV10 can give a metal moments that are too large, or that the real one lacks, and can choose the wrong order."], "caution": "The crystal's structure or ground state is in some doubt; see the notes after the results.", "structure": {"cell": {"a": 16.064, "b": 3.321, "c": 7.506, "beta": 112.16}, "sites": [["V", "4i", 0.3472, 0, 0.6965], ["Mo", "2a", 0, 0, 0], ["Se", "4i", 0.1695, 0, 0.0803], ["Se", "4i", 0.1728, 0, 0.5663], ["Se", "4i", 0.4964, 0, 0.2551]], "relaxed_in": "r²SCAN+rVV10", "starting_structure": "a calculated one from the Alexandria database"}, "values": {"anisotropy_constant_MJ_per_m3": 0.069, "anisotropy_energy_meV_per_magnetic_atom": 0.04, "easy_axis": "[0.69 0 1]", "hard_axis": "[−0.19 0 1]", "direction_is_clear_of_the_k_point_error": true, "orbital_moments_μB": {"spins along [0.69 0 1]": {"V": -0.008, "Se1": 0.002, "Se2": 0.003, "Se3": 0.003}, "spins along b": {"V": -0.008, "Se1": 0.002, "Se2": 0.003, "Se3": -0.001}}}, "ground_state": {"method": "r²SCAN+rVV10", "program": "dft", "energy_above_hull_meV_per_atom": 85, "magnetic_order": "antiferromagnetic"}, "notes_on_the_results": {"notes": ["In the calculated order, spins are parallel out to 3.32 Å, and opposed in all of the V–V pairs at 3.78 Å and in all at 5.29 Å. The real crystal's pattern can be another.", "Spin–orbit coupling is added to the collinear state by second variation. In r²SCAN the spin moments within atomic spheres are V ±0.87, Se1 ±0.05, Se2 ±0.03 μB.", "The easiest direction is [0.69 0 1]. Spins along b cost 0.0398 meV per magnetic atom more, and along [−0.19 0 1], the hardest, 0.2636. The barrier between the first two is K = 0.069 MJ/m³, to within about 0.016 from the k-points and how they are summed.", "In meV per magnetic atom, the energy along b less that along [0.69 0 1] is made of +0.057 from spin–orbit coupling in second variation with smearing, −0.012 from removing the smearing and −0.005 from the dipolar fields between the atoms (without a sample's shape). Half the change in each element's spin–orbit energy is V +0.017, Mo +0.031, Se +0.016. That splits what two elements cause together equally between them, and would add up to the first part if second order were exact.", "Orbital moments are means over a site's atoms, projected on orthogonalised (Löwdin) atomic orbitals, in second variation, and positive where parallel to the atom's spin.", "The dipolar part is summed over the spin density of the run without spin–orbit coupling. It leaves out each atom's field on itself, taking an atom to be all the points that lie nearest to it.", "In its projected form, r²SCAN sees the spin density only along the direction that is being tested, so a tilt of the spins away from that direction has no exchange field.", "The finest k-mesh has 6,075 points. The directions' energies are summed on it by tetrahedra, which have no smearing but converge more slowly with the k-mesh. The density, the spin and orbital moments and the elements' shares have a Gaussian smearing of 0.1 eV. The PAW data and the cutoff, of 495 eV, are the defaults of the DFT code.", "The remaining notes are on the crystal's structure and ground state.", "The ground state's bands, in r²SCAN+rVV10, touch or overlap only slightly, and that functional can close a real gap."]}, "run_times": {"this_property": ["r²SCAN single point (9 atoms, 225 k-points, spin-polarised): 95 s on 8 vCPUs (Intel Xeon).", "NumPy and SciPy, dipolar sum over the spin density: 4 s on 8 vCPUs (Intel Xeon).", "r²SCAN single point with force-theorem magnetic anisotropy, continued from the converged state, 2 runs (9 atoms, 225 k-points, spin-polarised): 4.6 min (1,800-point k-mesh for the non-self-consistent bands) and 12 min (6,075-point k-mesh for the non-self-consistent bands) on 8 vCPUs (Intel Xeon).", "Together these used 2.4 vCPU-hours."]}}